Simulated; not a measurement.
{"fragment": "AlCl3", "formula": "AlCl3", "covered_by": "Al*, 24 in the cell, or 17.2 a nm²", "face": "Al₃Ta(110)", "about": "Part of a network of reactions for the thermal atomic layer deposition of Al3Ta on itself. The slab was cut from the crystal at rev-vdW-DF2's lattice (a = 3.846, c = 8.550 Å), and is 8.1 Å thick, with its lowest 57% of atoms held and Al outermost. In rev-vdW-DF2 it had the lowest surface energy of 23 endings of 9 low-index faces that aren't polar, each in its smallest cell, at chemical potentials midway between those of the film's equilibria with its two neighbouring solids. In rev-vdW-DF2's tests of this slab with Cl, CO and an adatom, a finer k-mesh than the energies' moved an energy of adsorption by up to 0.01 eV (0.7%), a wider cell (where the site was the same) by 0.01 eV (0.6%), and more held layers by 0.04 eV (2.3%), where the percentages are of those energies' mean size.", "method": "Plane-wave PAW DFT in our DFT code. rev-vdW-DF2 made the structures and vibrations, from starts that learned potentials proposed, and r²SCAN+rVV10, optB88-vdW and RPBE are single points on those structures. optB88-vdW is close kin to rev-vdW-DF2, so their agreement shows little. RPBE has no dispersion, so it binds large fragments too weakly, to the slab and to each other. A star marks what is adsorbed. Energies are electronic, with no zero-point energy unless they say so. PET-MAD ran with D3 dispersion. The slab is Al66Ta18, with its lowest 48 atoms held, in a cell of 1.40 nm² by 27.5 Å, with a dipole correction. Its k-mesh is 2×2 shifted for structures and 3×3 for energies, which are extrapolated from a Gaussian smearing of 0.2 eV. Each energy had a search for lower electronic states. rev-vdW-DF2's also tested for a magnet, and the other methods have spin only where it found one. In a bond or a structure the slab's atoms are marked (s) and the layer's (l), and z is from the slab's highest atom under the layer alone. Atoms count as bonded within 1.22 times the sum of their covalent radii plus 0.1 Å, and hollows of different stacking aren't told apart. Wavenumbers are with the slab held still, so by the reduced mass the stretch of a bond to one of its atoms is too low, by up to about half where that atom is much the lighter. The layer is held still too, so the stretch of a heavy atom's bond to one of its light atoms can be several times too low. The layer serves as the surface. Its atoms stay near their places in the lowest arrangement found in which all touch the slab, and none of the slab's moves by over about 1.8 Å. Each energy is taken against that layer alone. Whatever the equation names is added to the whole layer. Whether such a layer would form, or last at a process's temperature, isn't tested here.", "the_layer_alone_in_rev-vdW-DF2": {"copies_by_their_bonds": {"Al to 1 Al": 12, "Al to 5 Al": 6, "Al to 4 Al and 1 Ta": 6}, "contacts_of_bonding_length_between_copies": {"Al–Al": 72}}, "known_errors": ["Against 9 binding energies of H, O and small molecules on Ru, Rh and Ir, derived from measurements, the mean absolute error was 0.33 eV (29% of the mean size) in rev-vdW-DF2, 0.49 (43%) in r²SCAN+rVV10, 0.33 (29%) in optB88-vdW and 0.29 (25%) in RPBE. In rev-vdW-DF2, all of them were too strong. RPBE's error is mostly that of NH₃ and two alkanes, which it binds too weakly or not at all. In rev-vdW-DF2, 7 differences between them of over 0.2 eV (0.61 on average) were 25% off, and 100% had the right sign. So rev-vdW-DF2 missed our pass mark (0.2 eV and 25%, with differences under 50% off and 85% right in sign). Trends between faces are barely tested. No measured case had a halogen, a precursor or a large ligand, or was on Mo or a compound.", "In all 26 whole reactions that were checked against tabulated enthalpies (of metal halides, carbonyls and RuO₄), all four methods put the way from the gaseous precursor to the film too far uphill, by a mean 1.6 to 1.9 eV a molecule (47% to 57% of the mean size). Their spread doesn't show this error, and how it's shared among the steps is unknown.", "That check is of clean faces. Among spectators only two values were checked, water's binding among O on Ru and CO's barrier to burning among O on Rh (with 0.44 of a layer, against the measured 0.5), and the mean absolute error was 0.18 eV (20% of the mean size) in rev-vdW-DF2, 0.33 (37%) in r²SCAN+rVV10, 0.18 (21%) in optB88-vdW and 0.27 (30%) in RPBE. These are too few for a pass.", "A lower arrangement may exist. A fragment that is no step's reactant has seldom had such a start.", "Of 161 random states and tops on covered faces, a search twice as long from another seed found one lower by over 0.1 eV for 29 (18%), by 1.12 eV at most, and only a higher one for 25. It found one for 1 of the 2 that had none.", "In 14 random cases with no spin in the narrower cells, VASP's r²SCAN+rVV10 gave the saddles' heights over their two ends within 0.008 eV of this program's on average (1.0% of their mean size), and 0.04 eV at worst."], "search": "The learned potential PET-MAD relaxed 112 starts, and then 64 changes to the lowest. The starts brought the free molecule down onto the layer, and as that could bond its centre to the surface, 48 more were docked. Another learned potential relaxed the lowest again, with more starts. DFT relaxed 5 of the proposed structures.", "reaction": "AlCl3(g) → AlCl3*", "its_energy_eV": {"covered": {"rev-vdW-DF2": -1.21, "r²SCAN+rVV10": -1.21, "optB88-vdW": -1.22, "RPBE": -0.44, "range": "0.78 eV, 76% of their mean size (0.01 eV without RPBE)", "signs": "agree"}, "clean": {"rev-vdW-DF2": -2.32, "r²SCAN+rVV10": -2.44, "optB88-vdW": -2.3, "RPBE": -1.45}}, "rise_from_the_clean_face_eV": {"rev-vdW-DF2": 1.11, "r²SCAN+rVV10": 1.22, "optB88-vdW": 1.08, "RPBE": 1.01, "range": "0.21 eV, 19% of their mean size (0.14 eV without RPBE)", "signs": "agree"}, "in_rev-vdW-DF2": {"bonded": "Al to 5 Al; Cl to 1 Al (×2)", "bonded_on_the_clean_face": "Al to 4 Al and 1 Ta; Cl to 1 Al (×2)", "bonds_to_the_slab_Å": {"Al1–Al(l)": [2.75, 3.0, 3.03, 3.06, 3.07], "Cl2–Al(l)": [2.4], "Cl4–Al(l)": [2.4]}, "own_bonds_Å": {"Al1–Cl2": 2.33, "Al1–Cl3": 2.14, "Al1–Cl4": 2.33}, "bader_charge_e": -1.06, "bader_charges_e": {"Al1": 1.48, "Cl2": -0.87, "Cl3": -0.81, "Cl4": -0.86}, "work_function_eV": {"the_layer_alone": 4.35, "with_it": 4.82}, "structure_Å": "Al1 0.00 0.00 4.50; Cl2 -1.41 -1.68 5.30; Cl3 1.71 -0.01 5.79; Cl4 -1.40 1.70 5.29; Al(l) 1.25 2.10 2.76; Al(l) -1.56 -2.13 2.94; Al(l) -1.56 2.12 2.93; Al(l) 1.25 -2.15 2.77; Al(l) -0.15 -0.02 1.76"}, "run_times": ["a search for a fragment's layers with the learned potential PET-MAD (114 atoms): 2,377 s on 16 vCPUs (AMD EPYC).", "anneals by molecular dynamics, and relaxations with a learned potential, and not DFT (108 atoms): 143 s on one shared H100.", "relaxations with a learned potential, and not DFT, 2 runs (108 to 112 atoms): 1 to 28 s each on one shared H100.", "rev-vdW-DF2 relaxation of a slab in our DFT code, 6 runs (108 to 112 atoms): 69 to 263 s each on 16 vCPUs (AMD EPYC, Intel Xeon).", "rev-vdW-DF2 single point on a slab in our DFT code, with a search for lower electronic states, 5 runs (108 to 112 atoms): 64 to 701 s each on 16 vCPUs (AMD EPYC, Intel Xeon).", "a search for a fragment's poses with the learned potential PET-MAD (112 atoms): 827 s on 16 vCPUs (AMD EPYC).", "r²SCAN+rVV10 single point on a slab in our DFT code, with a search for lower electronic states, 2 runs (108 to 112 atoms): 132 to 146 s each on 16 vCPUs (AMD EPYC).", "optB88-vdW single point on a slab in our DFT code, with a search for lower electronic states, 2 runs (108 to 112 atoms): 72 to 74 s each on 16 vCPUs (Intel Xeon).", "RPBE single point on a slab in our DFT code, with a search for lower electronic states, 2 runs (108 to 112 atoms): 95 to 150 s each on 16 vCPUs (Intel Xeon).", "rev-vdW-DF2 force constants of an adsorbate by finite differences in our DFT code (112 atoms): 629 s on 16 vCPUs (Intel Xeon)."]}